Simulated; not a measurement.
{"formula": "HoTaO4", "space_group": "C2/c", "property": "point defect", "of": {"defect": "Ta vacancy"}, "method": {"name": "r²SCAN supercell at one k-point, searched from several starting structures in PBEsol, corrected for its size, and set against HSE06's band edges", "program": "VASP 6.6.1, with our DFT code for the band edges and the permittivity, and pydefect 0.10.1 for the correction"}, "notes": ["Charges from +3 to −5 were calculated, in a supercell of 60 atoms whose images lie 9.8 Å apart. There, at one mean-value k-point, away from Γ, VASP relaxed 68 defect structures with PBEsol, and then, with r²SCAN, the best at each charge that the defect held. A relaxation stops, often at its first step in the second functional, once it is predicted to gain under 4 meV more in the first or 8 meV in the second, and that gain is counted. One that runs out of steps may have up to 50 meV left. The size correction (after Kumagai and Oba) uses a static permittivity of 13 to 29 by axis.", "The remaining notes are on the crystal's structure and ground state.", "Ho is calculated as trivalent, with its 4f electrons held in the core, so their moment and levels are left out. Its PAW file is pslibrary's, regenerated with an added f projector that was set by agreement with VASP.", "The gap in r²SCAN is usually too narrow, but the 4f levels that are left out, above all Pr's and Tb's, can really lie inside a wide gap, and make the real one narrower still.", "The ground state's values with spin–orbit coupling are our DFT code's without it, plus the changes that VASP finds in r²SCAN, since our DFT code can't add it with our PAW files that hold 4f electrons in the core."], "caution": "Some of these results are doubtful; see the notes after them.", "structure": {"cell": {"a": 6.963, "b": 10.901, "c": 5.048, "beta": 130.83}, "sites": [["Ho", "4e", 0, 0.1312, 0.25], ["Ta", "4e", 0, 0.6026, 0.25], ["O", "8f", 0.1587, 0.2894, 0.6604], ["O", "8f", 0.2442, 0.4687, 0.2133]], "relaxed_in": "r²SCAN", "starting_structure": "a calculated one from the Materials Project"}, "values": {"host_band_gap_eV": 5.72, "stable_charges": null, "transition_levels": [{"charges": "+2/+1", "above_valence_band_eV": null, "below_conduction_band_eV": null}, {"charges": "+1/0", "above_valence_band_eV": null, "below_conduction_band_eV": null}, {"charges": "0/-1", "above_valence_band_eV": 2.04, "below_conduction_band_eV": 3.68}, {"charges": "-1/-2", "above_valence_band_eV": 2.54, "below_conduction_band_eV": 3.17}, {"charges": "-2/-3", "above_valence_band_eV": null, "below_conduction_band_eV": null}, {"charges": "-3/-5", "above_valence_band_eV": null, "below_conduction_band_eV": null}], "formation_energy_with_fermi_level_at_valence_band_top_eV": {"+3": 2.82, "+2": 2.81, "+1": null, "0": 5.46, "-1": 7.5, "-2": 10.04, "-3": null, "-5": 17.74}, "formation_energy_with_fermi_level_in_mid_gap_eV": null, "growth_for_these_energies": {"favours_the_defect": "most", "chemical_potentials_from_elements_at_0_K_eV": {"Ta": -8.87}, "in_equilibrium_with": ["O₂ gas at 1000 K and 1 bar", "solid Ho₃TaO₇ (structure by analogy)"]}, "opposite_growth": {"chemical_potentials_from_elements_at_0_K_eV": {"Ta": 0.0}, "in_equilibrium_with": ["elemental Ta"], "adds_to_formation_energy_eV": 8.87}, "unpaired_electrons": {"+2": 1, "+1": 0, "0": 1, "-1": 2, "-2": 1, "-3": 0, "-5": 0}}, "ground_state": {"method": "r²SCAN", "program": "our DFT code", "energy_above_hull_meV_per_atom": 0, "magnetic_order_without_4f_moments": "none"}, "notes_on_the_results": {"notes": ["Aligned by the mean electrostatic potential, HSE06's valence-band top lies 0.71 eV below r²SCAN's, and its conduction-band bottom 0.37 eV above r²SCAN's, whose gap is 4.64 eV with the supercell's settings. These values leave out spin–orbit coupling, which narrows the ground state's gap by 0.04 eV. The 4f electrons of Ho are held in the core, so any band edge, level or trapping that they would bring is left out. Unless it is said below, a deep level stays put while those edges move, so its depth changes by that edge's shift.", "At a charge of −5, its 4 nearest O (at first 1.86 to 1.94 Å away) move about 0.35 Å outwards. At a charge of −2, with one unpaired electron and 91% of the atoms' spin on two O, one O atom nearby moves 1.1 Å, and then has 1 O at 1.34 Å, while 2 other O atoms move 0.6 to 0.7 Å. At a charge of −1, with two unpaired electrons and 85% of the atoms' spin on two O, one O atom nearby moves 1.7 Å, into the empty site, and then has 1 O at 1.24 Å. At a charge of 0, with one unpaired electron and 87% of the atoms' spin on three O, one O atom nearby moves 2.0 Å, into the empty site, and then has 2 O at 1.35 to 1.38 Å. At a charge of +2, with one unpaired electron and 92% of the atoms' spin on four O, one O atom nearby moves 1.4 Å towards the site, and then has 1 O at 1.23 Å, while one other O atom moves 1.2 Å, and 4 atoms have between them formed 2 O–O bonds of 1.23 to 1.33 Å.", "At a charge of +3 it or the atoms near it can rearrange, but the best such structure that was found misses being stable by 0.01 eV where it comes nearest: one O atom nearby moves 2.2 Å, into the empty site, and then has 2 O at 1.30 Å, and 5 atoms have between them formed 3 O–O bonds of 1.30 to 1.50 Å.", "The following capture's numbers are only for information, and aren't settled, since the energy of one of its two charges isn't. At a charge of −2 the defect can capture an electron from the conduction-band bottom, which frees 2.98 eV. The atoms then move, by 3.4 amu^½ Å in mass-weighted distance, and give 1.39 eV to phonons, so the emission peaks at 1.58 eV. Of that relaxation, 0.42 eV is the correction for the cell's size, mostly for the ions' polarisation beyond it. The motion and its forces are only those within the cell. By the forces that set off that motion, the phonons' mean energy is 88 meV, and so the Huang–Rhys factor is 16. That makes the band 0.82 eV wide at half its height in the cold, and 0.85 eV at 300 K. The two states' parabolas cross 0.45 eV up, which is the classical barrier to capture without light. Any error in HSE06's gap passes into these energies. This capture is at the level (−2/−3), 2.74 eV above the valence-band top and 2.98 eV below the conduction-band bottom. That isn't among the levels above, since the state at a charge of −3 misses being stable by 0.17 eV where it comes nearest. In that state, one O atom nearby moves 1.1 Å, and then has 1 O at 1.48 Å, while 2 other O atoms move 0.6 to 0.7 Å.", "At a charge of −3 or above, the vacancy's holes can bond the anions around it in many ways. So further starting structures brought those anions together, or moved one towards the empty site. The most promising new structures, if any, were also relaxed in r²SCAN, and count where it finds them clearly lower. A still lower one isn't ruled out. At a charge of −5 the correction for the cell's size is 3.1 eV. It takes the charge as a point, and hasn't been tested here at so high a charge, so what rests on that state is less sure than usual.", "The closed shell at a charge of +1 came out unstable beside a stable open one, from whose structure it wasn't started. So a lower form or spin of it may have been missed, and its energy and levels aren't settled. The closed shell at a charge of −3 came out unstable beside a stable open one, from whose structure it wasn't started. So a lower form or spin of it may have been missed, and its energy and levels aren't settled. That charge may be the lowest in mid-gap, so the energy there isn't settled. With the Fermi level at the conduction-band bottom, Ho on Ta's site and a distant vacancy of Ho together cost 0.7 eV less, so there this vacancy may turn into such a pair.", "These numbers aren't settled, and are only for information. The charges that came out stable are +2, 0, −1, −2 and −5. With the Fermi level at the valence-band top, the formation energy came out at 4.39 eV at a charge of +1 and 12.78 eV at −3. Counted from the valence-band top, the runs put the level (+2/0) at 1.32 eV and the level (−2/−5) at 2.57 eV. In mid-gap the formation energy came out at 3.45 eV.", "With the Fermi level at the valence-band top, the formation energy is 15.25 eV at a charge of −4. By these runs that charge is never stable.", "O₂ is taken as no richer than at 1000 K and 1 bar, and all else is at 0 K. With the Fermi level less than 2.17 eV below the conduction-band bottom its energy is below zero, so it would form until it had pushed the Fermi level back.", "The size correction reaches 3.1 eV, so the energy at a charge of −3 and −5 is less sure. Its structure at a charge of +1 isn't described here, and may differ by bonds that are broken or made. Each charge's spin was chosen at a k-point that splits degenerate levels, and in PBEsol unless another came close there, so a higher one may be the true one. Only the nearest neighbours are listed, so longer bonds may be left out. In such a compound of Ta, HSE06's gap may be too wide as well as too narrow, and the levels' depths err with it. The edges' error also passes into the formation energies of charged states, and of those with a shallow or localised carrier.", "Another form of this crystal is 3 meV per atom lower, so this one may be unstable to a distortion that this supercell can't hold."], "on_the_method": {"known_error": "This sort of defect wasn't checked systematically, but donors' levels deeper than 0.1 eV were 0.4 eV from measured ones on average, and anion vacancies' 0.6 eV; formation energies were 0.5 eV off for Schottky and Frenkel pairs, nearly all in halides, and a like calculation of neutral oxygen vacancies was 0.8 eV off."}}, "run_times": {"this_property": ["Our DFT code, r²SCAN single point (12 atoms, 75 k-points): 6 s on 4 vCPUs (AMD EPYC 9R45).", "Our DFT code, HSE06 single point with band energies (12 atoms, 45 k-points, bands at 4 k-points): 52 s on 16 vCPUs (Intel Xeon).", "Our DFT code, r²SCAN single point with band energies (12 atoms, 147 k-points, bands at 4 k-points): 11 s on 4 vCPUs (Intel Xeon 6975P-C).", "Our DFT code, r²SCAN DFPT Γ-point phonons, permittivity and Born charges with their ground state (12 atoms, 75 k-points, 144-point k-mesh for the field's response in a reduced basis, 672-point k-mesh for the sum of the electric susceptibility): 11 min on 4 vCPUs (Intel Xeon 6975P-C).", "pydefect, finite-size charge corrections, 86 runs: 1 to 3 s each on 4 vCPUs, summing to 3.6 min.", "Its runs, timed or not, include those on the perfect crystal, and any on an element, but not those behind its hull of competing phases."]}}